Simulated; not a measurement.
{"material": "amorphous SiO₂/largely crystalline HfO₂ with an oxide layer of 75% Ti and 25% Nb", "family": "dipole layers between amorphous silica and largely crystalline hafnia", "design": {"dopant": "Ti", "codopant": "Nb", "share": 25}, "added_cations_1e14_per_cm2": {"Nb": 1.81, "Ti": 5.44}, "method": "Learned potentials made this structure. NEP89 quenched the two films, and PET-MAD relaxed them, and then, with every mass set to 25 u, melted the middle of the stack at 5000 K, held it at 3200 K for 4.5 ps, cooled it to 1400 K in 9 ps and then to 100 K, and relaxed it. r²SCAN at 500 eV (PAW, Γ point, dipole correction) then relaxed it for up to 12 steps, towards 0.12 eV/Å. Atoms tagged 0 stayed where the potentials put them, and those tagged 2 moved as one body. The undoped stacks' and crystalline oxides' values were calculated beforehand in the DFT code, with the same PAW files. A threshold shift is the vacuum step of a blank, which is the same stack with a layer of HfO₂, less this stack's.", "check_against_measurements": "This method missed its check: for six elements, differences between mean shifts were 0.32 V off, where 0.25 was allowed and predicting no change gives 0.44. That supports a large change's direction, and not its size. The other quantities are unchecked. No measured shift was compared for Nb. Measured with Ti alone, in other stacks: about +0.25 V for 1 nm of its oxide (Maeng et al., Applied Physics Letters 96, 082905, 2010).", "limits": "There is no silicon channel, gate metal or fixed charge, and the layer was put at the interface by hand. The potentials have no explicit long-range electrostatics. PET-MAD's energies favour large dipoles more than r²SCAN's do, so it probably exaggerates differences between layers. The slab's free faces can set its gap. The melt's height is fixed by an assumed volume for each oxide, which the added thickness mostly repeats.", "note": "This is one small glass. Its step scatters from glass to glass by 0.6 to 1.2 V, depending on the layer, so only the mean of many is a prediction. A state's shares are as the DFT code divides it among the atoms, and another division would give other shares.", "zero_of_the_shifts": "The blank only adds HfO₂ to HfO₂, which should shift nothing, yet its vacuum step lies 0.26 ± 0.05 V from that of the stack with no layer, for an unknown cause. So the zero of these shifts is unsure by about that much, and those from the blank were mostly more negative than the measured ones. This layer's mean shift is negative from the blank and positive from the stack with no layer, so the calculation doesn't show which way it moves a threshold.", "threshold_shift_of_all_cells_V": {"mean": -0.107, "standard_error": 0.066, "cells": 125, "mean_from_the_stack_with_no_layer": 0.155}, "r2SCAN": {"vacuum_step_hafnia_less_silica_eV": -2.005, "slab_gap_eV": 3.119, "highest_filled_state_shares": {"Si": 0.0, "O": 0.95, "Hf": 0.04, "Ti": 0.01, "Nb": 0.0}, "lowest_empty_state_shares": {"Si": 0.0, "O": 0.25, "Hf": 0.07, "Ti": 0.67, "Nb": 0.01}, "threshold_shift_V": 0.21, "largest_force_left_eV_per_angstrom": 0.071, "dopants": {"Nb": {"effective_coordination_number": 5.46, "oxygen_bond_angstrom": 1.964, "share_of_its_oxygens_on_Si": 0.08, "share_of_its_oxygens_on_Hf": 0.75}, "Ti": {"effective_coordination_number": 4.3, "oxygen_bond_angstrom": 1.863, "share_of_its_oxygens_on_Si": 0.25, "share_of_its_oxygens_on_Hf": 0.5}}, "Si_O_Si_bridges": 44, "oxygens_on_one_Si": 8, "O_O_bonds": 0}, "structure_from_the_learned_potentials": {"cell_angstrom": [10.5, 10.5, 29.0], "elements": "Si O O Si O O Si O O O O O O O O O O O Si Si O Si O O O O Si Si O O Si O O Si Si O Si O Si Si O O O O Si Si O O O O O O O Si Si O O O Si Si Si O O Si O O O Si O O O Si O O O O Hf O O O O Hf O O O O Hf O O O O O O Hf O Hf O O Hf O O O O Hf Hf Hf Hf Hf O Hf Hf Hf Hf O Hf Hf Hf O Hf O O O O Hf O Hf O O O O O O O O O O Hf O O Hf O Hf O O Ti O Ti O Ti O O O O O O O O O Ti O O Nb O Nb O Ti O Ti O", "tags": "0010011010001101100100001001101110110010011110000110110111001001011101011112112111121122221212222122122211212111212211221112211122121222112221121111111111111111111111111", "positions_angstrom": [[9.808, 4.388, 6.026], [6.827, 3.411, 7.82], [9.456, 6.527, 12.146], [0.954, 9.727, 6.473], [6.502, 7.398, 5.477], [4.958, 6.986, 9.886], [2.904, 4.44, 9.079], [2.878, 5.903, 8.382], [8.556, 7.441, 9.829], [0.759, 0.532, 5.487], [5.803, 4.938, 6.029], [9.678, 7.114, 7.481], [2.651, 7.042, 11.662], [4.257, 0.943, 11.509], [9.866, 4.404, 7.64], [2.895, 8.252, 9.203], [9.477, 1.442, 11.893], [4.779, 7.23, 7.314], [6.358, 0.833, 6.461], [8.62, 0.252, 11.185], [8.28, 4.0, 5.631], [10.03, 7.358, 5.918], [0.396, 3.266, 5.533], [7.738, 0.859, 7.36], [6.323, 7.145, 12.146], [0.888, 8.255, 5.792], [6.811, 3.658, 6.223], [9.879, 6.893, 10.642], [2.425, 9.679, 11.245], [4.859, 0.7, 7.177], [0.079, 4.21, 9.052], [9.334, 6.523, 17.294], [6.383, 4.935, 10.085], [3.263, 0.778, 7.612], [5.883, 3.655, 9.167], [2.649, 4.558, 10.688], [3.914, 7.117, 8.657], [10.159, 9.804, 7.495], [5.784, 1.455, 11.491], [6.037, 6.415, 6.672], [4.265, 3.652, 8.638], [0.39, 3.444, 12.62], [6.002, 2.432, 10.222], [1.563, 3.742, 8.596], [3.074, 5.477, 11.949], [0.844, 1.93, 6.338], [7.196, 6.24, 7.831], [6.655, 10.052, 5.48], [10.175, 5.834, 5.351], [1.606, 1.64, 11.148], [10.463, 5.593, 9.88], [2.39, 1.992, 6.901], [0.53, 8.024, 10.518], [2.838, 0.67, 10.774], [7.415, 8.677, 5.874], [4.284, 9.016, 14.396], [10.074, 3.065, 10.064], [3.156, 0.855, 9.205], [9.21, 0.554, 8.007], [8.287, 7.394, 8.249], [0.198, 2.417, 11.422], [6.299, 2.237, 5.616], [8.869, 8.301, 5.23], [2.127, 8.218, 10.645], [10.222, 1.77, 7.538], [2.921, 4.624, 16.397], [7.001, 0.386, 11.371], [5.707, 6.121, 11.033], [7.6, 8.695, 7.517], [8.992, 0.272, 9.596], [2.43, 9.941, 7.141], [9.269, 6.58, 13.769], [6.23, 7.265, 19.822], [7.558, 4.564, 18.383], [4.212, 8.025, 17.736], [6.273, 9.062, 23.759], [5.909, 3.746, 17.76], [2.659, 0.246, 20.086], [2.775, 9.064, 23.761], [4.328, 0.028, 18.156], [0.916, 0.263, 18.171], [8.082, 1.396, 19.536], [8.143, 0.375, 14.577], [4.52, 6.659, 21.756], [4.111, 2.717, 17.883], [7.705, 6.339, 14.214], [4.518, 2.661, 23.333], [9.771, 6.623, 23.717], [1.022, 9.384, 21.947], [2.771, 3.81, 23.77], [1.067, 8.015, 17.913], [6.269, 1.368, 23.703], [9.678, 2.684, 19.266], [2.772, 10.499, 22.227], [1.014, 1.413, 21.748], [6.274, 10.499, 22.23], [4.517, 1.408, 21.747], [9.676, 9.716, 16.254], [9.773, 0.003, 22.233], [9.773, 9.066, 23.765], [2.675, 8.034, 19.884], [4.522, 9.382, 21.941], [8.022, 1.412, 21.751], [4.523, 7.915, 23.337], [0.972, 1.626, 19.678], [9.499, 4.65, 18.207], [1.019, 2.661, 23.337], [10.097, 3.49, 14.437], [6.266, 3.81, 23.76], [2.525, 9.438, 18.397], [7.711, 8.489, 19.923], [0.959, 6.743, 19.641], [8.024, 7.915, 23.338], [6.694, 10.325, 20.097], [6.27, 5.25, 22.236], [2.77, 5.25, 22.243], [4.334, 6.89, 19.434], [6.617, 8.567, 15.562], [1.022, 7.917, 23.342], [9.77, 1.37, 23.708], [9.947, 5.376, 20.121], [2.725, 5.479, 20.017], [9.667, 0.265, 20.178], [9.772, 5.253, 22.244], [8.025, 6.661, 21.755], [4.834, 9.452, 16.346], [2.718, 2.816, 19.924], [6.129, 0.546, 16.064], [8.022, 4.135, 21.95], [8.026, 9.384, 21.945], [1.086, 5.277, 18.178], [2.772, 6.622, 23.714], [0.177, 1.576, 14.984], [2.768, 1.368, 23.698], [1.021, 4.136, 21.955], [6.275, 6.619, 23.708], [10.313, 1.479, 16.868], [1.09, 9.786, 13.744], [4.517, 4.132, 21.945], [8.02, 2.664, 23.337], [9.769, 3.812, 23.77], [4.326, 1.513, 19.486], [1.363, 2.692, 17.862], [1.018, 6.664, 21.76], [9.738, 8.184, 17.615], [2.732, 9.76, 16.271], [3.158, 5.729, 15.009], [8.34, 1.077, 17.502], [9.793, 9.816, 13.876], [9.654, 7.982, 19.564], [4.925, 6.251, 14.765], [7.875, 8.947, 17.949], [4.674, 5.294, 11.966], [6.229, 2.377, 19.312], [9.577, 8.085, 14.292], [5.892, 2.023, 13.046], [10.161, 5.472, 14.485], [4.607, 5.159, 18.402], [6.203, 7.284, 14.062], [6.21, 3.216, 15.856], [9.105, 9.542, 12.159], [6.856, 1.946, 14.648], [2.598, 5.018, 13.416], [2.641, 4.113, 18.311], [9.733, 3.452, 16.548], [2.468, 8.97, 14.651], [2.181, 7.25, 15.08], [7.791, 9.995, 16.316], [8.23, 3.039, 14.09]]}, "structure_after_r2SCAN": {"cell_angstrom": [10.5, 10.5, 29.0], "elements": "Si O O Si O O Si O O O O O O O O O O O Si Si O Si O O O O Si Si O O Si O O Si Si O Si O Si Si O O O O Si Si O O O O O O O Si Si O O O Si Si Si O O Si O O O Si O O O Si O O O O Hf O O O O Hf O O O O Hf O O O O O O Hf O Hf O O Hf O O O O Hf Hf Hf Hf Hf O Hf Hf Hf Hf O Hf Hf Hf O Hf O O O O Hf O Hf O O O O O O O O O O Hf O O Hf O Hf O O Ti O Ti O Ti O O O O O O O O O Ti O O Nb O Nb O Ti O Ti O", "tags": "0010011010001101100100001001101110110010011110000110110111001001011101011112112111121122221212222122122211212111212211221112211122121222112221121111111111111111111111111", "positions_angstrom": [[9.808, 4.388, 6.026], [6.827, 3.411, 7.82], [9.531, 6.562, 12.104], [0.954, 9.727, 6.473], [6.502, 7.398, 5.477], [4.964, 6.976, 9.873], [2.904, 4.432, 9.052], [2.878, 5.903, 8.382], [8.568, 7.428, 9.821], [0.759, 0.532, 5.487], [5.803, 4.938, 6.029], [9.678, 7.114, 7.481], [2.639, 7.01, 11.585], [4.266, 0.958, 11.528], [9.866, 4.404, 7.64], [2.906, 8.267, 9.157], [9.525, 1.397, 11.861], [4.779, 7.23, 7.314], [6.358, 0.833, 6.461], [8.619, 0.227, 11.161], [8.28, 4.0, 5.631], [10.03, 7.358, 5.918], [0.396, 3.266, 5.533], [7.738, 0.859, 7.36], [6.455, 7.115, 12.042], [0.888, 8.255, 5.792], [6.811, 3.658, 6.223], [9.917, 6.902, 10.593], [2.521, 9.636, 11.231], [4.859, 0.7, 7.177], [0.079, 4.198, 9.036], [9.518, 6.66, 17.004], [6.391, 4.894, 10.066], [3.263, 0.778, 7.612], [5.876, 3.636, 9.14], [2.69, 4.506, 10.66], [3.914, 7.117, 8.657], [10.159, 9.804, 7.495], [5.795, 1.46, 11.429], [6.037, 6.415, 6.672], [4.265, 3.652, 8.638], [0.472, 3.516, 12.38], [6.005, 2.369, 10.127], [1.563, 3.727, 8.586], [3.094, 5.461, 11.883], [0.844, 1.93, 6.338], [7.196, 6.24, 7.831], [6.655, 10.052, 5.48], [10.175, 5.834, 5.351], [1.591, 1.563, 11.066], [10.493, 5.575, 9.874], [2.39, 1.992, 6.901], [0.551, 8.049, 10.438], [2.872, 0.643, 10.758], [7.415, 8.677, 5.874], [4.443, 9.078, 14.089], [10.034, 3.01, 9.974], [3.212, 0.833, 9.203], [9.21, 0.554, 8.007], [8.287, 7.394, 8.249], [0.208, 2.378, 11.309], [6.299, 2.237, 5.616], [8.869, 8.301, 5.23], [2.143, 8.211, 10.59], [10.222, 1.77, 7.538], [3.104, 4.703, 16.178], [7.002, 0.374, 11.362], [5.747, 6.102, 10.985], [7.6, 8.695, 7.517], [8.984, 0.257, 9.583], [2.43, 9.941, 7.141], [9.406, 6.66, 13.717], [6.411, 7.462, 19.492], [7.729, 4.733, 18.136], [4.378, 8.16, 17.406], [6.46, 9.237, 23.422], [6.077, 3.928, 17.506], [2.836, 0.393, 19.753], [2.961, 9.24, 23.423], [4.488, 0.159, 17.825], [1.082, 0.367, 17.858], [8.252, 1.581, 19.23], [8.307, 0.549, 14.358], [4.706, 6.834, 21.419], [4.3, 2.856, 17.595], [7.854, 6.392, 14.18], [4.704, 2.836, 22.995], [9.958, 6.798, 23.38], [1.208, 9.559, 21.61], [2.958, 3.985, 23.433], [1.26, 8.127, 17.561], [6.456, 1.543, 23.366], [9.855, 2.844, 18.983], [2.958, 10.674, 21.89], [1.2, 1.588, 21.41], [6.46, 10.674, 21.893], [4.704, 1.584, 21.41], [9.841, 9.918, 15.958], [9.959, 0.178, 21.896], [9.96, 9.242, 23.428], [2.847, 8.188, 19.56], [4.709, 9.557, 21.604], [8.208, 1.587, 21.414], [4.71, 8.09, 23.0], [1.137, 1.751, 19.352], [9.66, 4.777, 17.908], [1.206, 2.836, 23.0], [10.275, 3.615, 14.212], [6.453, 3.985, 23.423], [2.69, 9.575, 18.073], [7.925, 8.642, 19.599], [1.128, 6.892, 19.302], [8.211, 8.09, 23.001], [6.888, 10.485, 19.762], [6.456, 5.425, 21.899], [2.957, 5.426, 21.906], [4.518, 7.062, 19.119], [6.768, 8.713, 15.308], [1.209, 8.092, 23.005], [9.956, 1.546, 23.371], [10.106, 5.556, 19.797], [2.9, 5.631, 19.712], [9.849, 0.424, 19.846], [9.958, 5.428, 21.906], [8.211, 6.836, 21.418], [4.977, 9.583, 16.022], [2.899, 2.957, 19.642], [6.278, 0.687, 15.79], [8.209, 4.31, 21.613], [8.212, 9.559, 21.608], [1.256, 5.394, 17.878], [2.958, 6.797, 23.376], [0.41, 1.723, 14.712], [2.954, 1.543, 23.361], [1.207, 4.312, 21.618], [6.461, 6.794, 23.371], [10.481, 1.579, 16.569], [1.188, 9.872, 13.519], [4.704, 4.307, 21.608], [8.206, 2.839, 23.0], [9.956, 3.987, 23.432], [4.515, 1.641, 19.153], [1.538, 2.805, 17.572], [1.204, 6.839, 21.422], [9.938, 8.324, 17.268], [2.889, 9.889, 15.939], [3.292, 5.831, 14.836], [8.489, 1.219, 17.221], [9.915, 9.895, 13.733], [9.876, 8.156, 19.224], [5.068, 6.328, 14.637], [8.077, 9.076, 17.638], [4.696, 5.334, 11.94], [6.402, 2.546, 19.034], [9.73, 8.16, 14.225], [5.966, 2.193, 12.894], [10.368, 5.582, 14.384], [4.775, 5.318, 18.135], [6.36, 7.335, 13.921], [6.418, 3.391, 15.626], [9.101, 9.489, 12.08], [7.034, 2.131, 14.418], [2.625, 5.004, 13.352], [2.808, 4.241, 18.079], [9.847, 3.527, 16.295], [2.625, 9.058, 14.342], [2.328, 7.369, 14.849], [7.918, 10.162, 16.059], [8.404, 3.194, 13.811]]}, "run_times": ["melt and quench of 2 cells with the learned potential PET-MAD, 64 runs (169 atoms): 2,472 to 5,498 s each on 4 vCPUs (AMD EPYC, Intel Xeon).", "r²SCAN relaxation, 127 runs (169 atoms): 113 to 826 s each on 16 vCPUs (AMD EPYC, Intel Xeon).", "HSE06 single point, 4 runs (169 atoms): 507 to 950 s each on 16 vCPUs (AMD EPYC, Intel Xeon)."]}